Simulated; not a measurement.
{"material": "amorphous SiO₂/largely crystalline HfO₂ with an oxide layer of C, at 3.6×10¹⁴ cations/cm²", "family": "thinner and thicker dipole layers between amorphous silica and largely crystalline hafnia", "design": {"dopant": "C", "codopant": null, "share": 50, "cations": 4}, "added_cations_1e14_per_cm2": {"C": 3.63}, "method": "Learned potentials made this structure. NEP89 quenched the two films, and PET-MAD relaxed them, and then, with every mass set to 25 u, melted the middle of the stack at 5000 K, held it at 3200 K for 4.5 ps, cooled it to 1400 K in 9 ps and then to 100 K, and relaxed it. r²SCAN at 500 eV (PAW, Γ point, dipole correction) then relaxed it for up to 12 steps, towards 0.12 eV/Å. Atoms tagged 0 stayed where the potentials put them, and those tagged 2 moved as one body. The undoped stacks' and crystalline oxides' values were calculated beforehand in the DFT code, with the same PAW files. A threshold shift is the vacuum step of a blank, which is the same stack with a layer of HfO₂, less this stack's. In trials with C alone, at eight cations a cell, no chain of bonds joined the silica to the hafnia in 12 of 16 cells. The shift of such a cell is that of two separate faces with the oxide between them, and not of a bonded gate stack. About half of the carbon was free CO₂. The blank's layer has as many cations as this one. What HSE06 adds to the blank is taken from a blank with eight. No cell was tested for whether bonds still join the silica to the hafnia.", "check_against_measurements": "At this dose the method failed its check. With La, Al and Y, mean shifts from the blank were 0.165 V off, where predicting no shift gives 0.166, though the three came out in the measured order. From the stack with no layer, which wasn't the check's zero, they were 0.05 V off. The measured values were interpolated or scaled from other doses, and the other elements and quantities are unchecked at this one. No measured shift was compared for C.", "limits": "There is no silicon channel, gate metal or fixed charge, and the layer was put at the interface by hand. The potentials have no explicit long-range electrostatics. PET-MAD's energies favour large dipoles more than r²SCAN's do, so it probably exaggerates differences between layers. The slab's free faces can set its gap. The melt's height is fixed by an assumed volume for each oxide, which the added thickness mostly repeats.", "note": "This is one small glass. Its step scatters from glass to glass by 0.6 to 1.2 V, depending on the layer, so only the mean of many is a prediction. A state's shares are as the DFT code divides it among the atoms, and another division would give other shares.", "zero_of_the_shifts": "The blank only adds HfO₂ to HfO₂, which should shift nothing, yet its vacuum step lies 0.21 ± 0.05 V from that of the stack with no layer, for an unknown cause. So the zero of these shifts is unsure by about that much, and those from the blank were mostly more negative than the measured ones.", "r2SCAN": {"vacuum_step_hafnia_less_silica_eV": -0.839, "slab_gap_eV": 4.213, "highest_filled_state_shares": {"O": 0.96, "Si": 0.0, "Hf": 0.04, "C": 0.0}, "lowest_empty_state_shares": {"O": 0.39, "Si": 0.0, "Hf": 0.61, "C": 0.0}, "threshold_shift_V": -0.409, "largest_force_left_eV_per_angstrom": 0.776, "dopants": {"C": {"effective_coordination_number": 2.47, "oxygen_bond_angstrom": 1.215, "share_of_its_oxygens_on_Si": 0.0, "share_of_its_oxygens_on_Hf": 0.8}}, "Si_O_Si_bridges": 46, "oxygens_on_one_Si": 4, "O_O_bonds": 0}, "structure_from_the_learned_potentials": {"cell_angstrom": [10.5, 10.5, 28.0], "elements": "O O O O O O O O O O Si O O Si O Si O Si Si Si O O Si O Si Si O O O O O O O O O Si Si Si Si O O O O Si Si Si Si O O O O O O Si O Si Si Si O Si Si O O O Si O O O O O O O Hf O O Hf O O O Hf Hf O Hf O Hf Hf Hf Hf O Hf O O Hf O O O Hf Hf Hf O O O O O O O O O O O O Hf Hf O Hf Hf O O O Hf O O Hf O O O O O Hf O O O O O O Hf O O Hf O O O O Hf O O C C O O O O O O C C", "tags": "000000101001100110010111001110000001011111110011010100101011101010111111111211222211112211212122112222211112221211221211111121212122122122112222111111111111", "positions_angstrom": [[5.554, 1.892, 6.035], [6.562, 4.452, 5.527], [10.26, 9.547, 7.473], [0.335, 1.472, 8.591], [4.855, 10.169, 7.4], [3.696, 0.195, 5.059], [9.288, 4.647, 12.019], [0.95, 10.071, 5.146], [1.832, 8.714, 11.922], [6.982, 8.707, 7.501], [5.445, 3.518, 6.329], [3.682, 7.424, 13.391], [4.784, 1.02, 11.223], [2.313, 3.588, 5.963], [0.058, 5.784, 7.738], [4.676, 6.506, 9.514], [2.588, 5.728, 11.742], [0.138, 5.9, 6.124], [1.889, 1.726, 8.195], [4.91, 7.6, 12.374], [4.656, 7.613, 8.305], [1.404, 7.09, 9.903], [1.739, 7.127, 11.523], [7.821, 3.912, 9.791], [2.177, 0.62, 5.519], [10.296, 10.442, 8.801], [6.856, 4.068, 12.343], [2.163, 0.794, 11.696], [8.733, 2.19, 11.468], [8.821, 9.131, 5.442], [3.919, 3.954, 5.872], [5.776, 3.847, 7.919], [0.394, 7.495, 5.774], [2.238, 0.575, 7.128], [6.264, 9.827, 5.259], [5.802, 10.227, 11.229], [7.304, 8.705, 5.887], [3.313, 1.644, 10.899], [0.38, 5.929, 9.327], [0.466, 6.694, 12.494], [8.903, 0.14, 9.606], [6.122, 5.812, 9.645], [4.368, 7.349, 10.858], [2.633, 4.643, 10.525], [7.601, 5.665, 5.969], [6.919, 4.729, 8.723], [8.772, 0.598, 11.181], [5.333, 9.167, 12.361], [7.612, 5.646, 7.592], [3.599, 5.293, 9.376], [9.173, 5.46, 5.523], [10.115, 10.462, 11.906], [2.057, 3.175, 7.51], [10.387, 9.056, 5.93], [0.923, 9.808, 9.781], [5.102, 0.3, 5.915], [6.389, 5.15, 13.498], [5.566, 8.991, 8.265], [1.119, 4.553, 9.872], [1.121, 10.08, 11.362], [8.128, 3.684, 11.402], [7.103, 7.134, 5.432], [5.049, 4.654, 14.268], [1.957, 2.213, 5.097], [9.504, 6.238, 11.846], [1.336, 4.87, 5.613], [5.813, 9.547, 9.758], [8.66, 7.184, 12.826], [3.171, 3.249, 11.171], [9.542, 6.351, 10.199], [2.994, 1.513, 9.332], [7.318, 0.092, 11.656], [5.54, 4.06, 16.095], [4.227, 1.297, 14.231], [6.842, 9.698, 17.818], [1.294, 7.204, 21.409], [1.792, 9.677, 18.071], [7.366, 6.994, 18.355], [8.293, 5.838, 22.884], [10.044, 4.539, 22.513], [4.796, 1.955, 21.412], [4.796, 5.835, 22.881], [0.746, 7.798, 17.492], [8.36, 1.519, 19.289], [7.961, 6.114, 16.575], [6.545, 0.896, 18.8], [6.542, 9.788, 22.511], [6.546, 4.542, 22.512], [7.979, 7.962, 15.693], [6.196, 5.361, 18.92], [6.542, 8.315, 21.119], [1.134, 8.072, 15.38], [1.293, 1.953, 21.413], [1.272, 7.024, 19.258], [1.292, 8.644, 22.934], [8.292, 0.586, 22.888], [3.096, 7.703, 15.228], [10.269, 0.625, 18.707], [10.042, 9.789, 22.512], [3.045, 3.065, 21.127], [10.044, 3.065, 21.125], [8.291, 8.645, 22.931], [4.797, 3.395, 22.938], [1.303, 1.794, 19.199], [9.528, 1.044, 16.968], [5.563, 6.077, 16.864], [6.068, 6.552, 12.742], [4.79, 0.586, 22.883], [10.044, 8.315, 21.122], [3.044, 8.316, 21.121], [6.68, 2.663, 14.965], [8.293, 7.203, 21.406], [2.924, 5.849, 18.809], [7.263, 4.369, 17.537], [4.793, 7.204, 21.407], [3.045, 4.539, 22.514], [1.951, 4.284, 18.338], [1.294, 5.834, 22.882], [4.693, 8.574, 15.92], [5.502, 8.133, 17.628], [4.808, 6.99, 19.252], [9.8, 9.166, 17.922], [8.557, 9.94, 16.307], [6.313, 1.868, 16.952], [8.295, 3.396, 22.938], [3.187, 0.774, 17.457], [10.041, 5.786, 20.926], [4.016, 9.454, 18.41], [8.294, 1.952, 21.413], [1.937, 3.33, 14.225], [1.293, 3.393, 22.941], [3.036, 0.537, 20.927], [9.615, 9.626, 14.676], [3.044, 5.788, 20.927], [10.039, 0.537, 20.928], [3.159, 2.699, 18.383], [4.793, 8.643, 22.935], [6.541, 0.537, 20.927], [9.702, 7.745, 14.504], [4.868, 1.838, 19.309], [1.291, 0.585, 22.886], [6.545, 5.787, 20.924], [6.546, 3.066, 21.124], [3.042, 9.79, 22.512], [7.126, 0.53, 15.332], [7.44, 5.32, 14.772], [3.537, 0.401, 14.417], [2.197, 4.394, 14.565], [9.938, 6.508, 16.446], [2.817, 9.997, 14.58], [3.869, 3.254, 16.596], [2.392, 5.485, 14.924], [2.738, 7.015, 17.142], [4.483, 4.384, 18.924], [3.015, 10.138, 17.989], [6.732, 1.664, 15.722]]}, "structure_after_r2SCAN": {"cell_angstrom": [10.5, 10.5, 28.0], "elements": "O O O O O O O O O O Si O O Si O Si O Si Si Si O O Si O Si Si O O O O O O O O O Si Si Si Si O O O O Si Si Si Si O O O O O O Si O Si Si Si O Si Si O O O Si O O O O O O O Hf O O Hf O O O Hf Hf O Hf O Hf Hf Hf Hf O Hf O O Hf O O O Hf Hf Hf O O O O O O O O O O O O Hf Hf O Hf Hf O O O Hf O O Hf O O O O O Hf O O O O O O Hf O O Hf O O O O Hf O O C C O O O O O O C C", "tags": "000000101001100110010111001110000001011111110011010100101011101010111111111211222211112211212122112222211112221211221211111121212122122122112222111111111111", "positions_angstrom": [[5.554, 1.892, 6.035], [6.562, 4.452, 5.527], [10.26, 9.547, 7.473], [0.335, 1.472, 8.591], [4.855, 10.169, 7.4], [3.696, 0.195, 5.059], [9.154, 4.539, 12.008], [0.95, 10.071, 5.146], [1.716, 8.635, 11.9], [6.982, 8.707, 7.501], [5.445, 3.518, 6.329], [3.463, 7.385, 13.358], [4.763, 0.958, 11.241], [2.313, 3.588, 5.963], [0.058, 5.784, 7.738], [4.652, 6.495, 9.503], [2.514, 5.674, 11.702], [0.138, 5.9, 6.124], [1.889, 1.726, 8.195], [4.726, 7.543, 12.375], [4.656, 7.613, 8.305], [1.32, 7.039, 9.864], [1.628, 7.054, 11.479], [7.778, 3.846, 9.761], [2.177, 0.62, 5.519], [10.296, 10.442, 8.801], [6.67, 3.958, 12.238], [2.143, 0.731, 11.685], [8.594, 2.096, 11.466], [8.821, 9.131, 5.442], [3.919, 3.954, 5.872], [5.776, 3.847, 7.919], [0.394, 7.495, 5.774], [2.238, 0.575, 7.128], [6.264, 9.827, 5.259], [5.755, 10.141, 11.262], [7.304, 8.705, 5.887], [3.302, 1.591, 10.9], [0.345, 5.846, 9.308], [0.325, 6.572, 12.362], [8.892, 0.108, 9.599], [6.109, 5.811, 9.645], [4.259, 7.333, 10.829], [2.62, 4.592, 10.488], [7.601, 5.665, 5.969], [6.919, 4.729, 8.723], [8.715, 0.511, 11.184], [5.234, 9.086, 12.378], [7.612, 5.646, 7.592], [3.587, 5.268, 9.356], [9.173, 5.46, 5.523], [10.081, 10.428, 11.906], [2.057, 3.175, 7.51], [10.387, 9.056, 5.93], [0.912, 9.788, 9.771], [5.102, 0.3, 5.915], [6.114, 4.99, 13.395], [5.566, 8.991, 8.265], [1.106, 4.479, 9.839], [1.077, 10.034, 11.357], [8.001, 3.587, 11.375], [7.103, 7.134, 5.432], [4.719, 4.494, 14.067], [1.957, 2.213, 5.097], [9.382, 6.113, 11.736], [1.336, 4.87, 5.613], [5.786, 9.509, 9.77], [8.433, 7.052, 12.615], [3.179, 3.206, 11.134], [9.452, 6.194, 10.103], [2.982, 1.471, 9.332], [7.29, -0.062, 11.673], [4.874, 3.843, 15.923], [3.712, 1.04, 14.244], [6.317, 9.481, 17.662], [0.429, 7.024, 21.175], [1.68, 9.166, 17.826], [6.724, 6.728, 18.322], [7.429, 5.659, 22.651], [9.179, 4.359, 22.28], [3.932, 1.775, 21.178], [3.932, 5.656, 22.647], [0.165, 7.742, 17.298], [7.399, 1.397, 19.085], [7.414, 5.879, 16.527], [5.588, 0.635, 18.578], [5.677, 9.608, 22.277], [5.682, 4.363, 22.278], [7.313, 7.746, 15.664], [5.422, 5.132, 18.722], [5.678, 8.136, 20.885], [0.502, 7.924, 15.159], [0.428, 1.774, 21.179], [0.498, 6.86, 19.024], [0.428, 8.464, 22.7], [7.427, 0.406, 22.655], [2.481, 7.534, 15.059], [9.284, 0.66, 18.508], [9.177, 9.61, 22.278], [2.18, 2.885, 20.894], [9.18, 2.886, 20.892], [7.426, 8.465, 22.697], [3.933, 3.216, 22.704], [0.472, 1.582, 18.908], [8.587, 1.027, 16.732], [5.007, 5.908, 16.64], [5.838, 6.442, 12.722], [3.926, 0.406, 22.65], [9.179, 8.135, 20.888], [2.179, 8.137, 20.888], [6.105, 2.475, 14.837], [7.429, 7.024, 21.173], [2.11, 5.633, 18.57], [6.535, 4.13, 17.389], [3.928, 7.024, 21.173], [2.18, 4.359, 22.28], [1.126, 4.068, 18.115], [0.43, 5.655, 22.648], [3.955, 8.441, 15.925], [4.99, 7.917, 17.483], [4.034, 6.818, 18.978], [9.317, 9.236, 17.688], [7.837, 9.813, 16.121], [5.45, 1.618, 16.715], [7.43, 3.216, 22.705], [2.568, 0.581, 17.181], [9.176, 5.607, 20.692], [3.828, 9.608, 18.315], [7.429, 1.773, 21.18], [1.535, 3.319, 13.502], [0.429, 3.213, 22.708], [2.172, 0.358, 20.694], [8.896, 9.439, 14.51], [2.179, 5.608, 20.694], [9.175, 0.357, 20.695], [2.373, 2.532, 18.054], [3.929, 8.464, 22.701], [5.676, 0.358, 20.694], [9.06, 7.564, 14.445], [4.006, 1.736, 19.085], [0.426, 0.405, 22.652], [5.681, 5.608, 20.69], [5.682, 2.886, 20.891], [2.178, 9.611, 22.278], [6.368, 0.308, 15.125], [7.162, 5.16, 14.656], [2.951, 0.193, 14.36], [1.754, 4.321, 14.004], [9.346, 6.417, 16.405], [2.146, 9.852, 14.445], [3.123, 3.111, 16.283], [1.912, 5.332, 14.551], [2.003, 6.654, 16.846], [3.685, 4.212, 18.594], [2.66, 9.964, 17.78], [6.014, 1.446, 15.536]]}, "run_times": ["melt and quench of 2 cells with the learned potential PET-MAD, 64 runs (156 atoms): 2,138 to 4,787 s each on 4 vCPUs (AMD EPYC, Intel Xeon).", "r²SCAN relaxation, 121 runs (156 atoms): 128 to 679 s each on 16 vCPUs (AMD EPYC, Intel Xeon).", "HSE06 single point, 3 runs (156 atoms): 426 to 552 s each on 16 vCPUs (AMD EPYC)."]}